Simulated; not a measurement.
{"material": "AlN with As on 4.17% of the anion sites, stress-free", "wanted": "its permittivity, stiffness and piezoelectric constants", "series": ["AlN with n As on anion sites, in a cell of 48 formula units, stress-free: the number n changes", "Wurtzites with 2 As on anion sites, in a cell of 48 formula units, stress-free: the host changes"], "method": "Plane-wave PAW DFT in our DFT code, at 0 K, in a neutral periodic cell of 48 formula units, Al48N46As2, with a smooth cutoff centred at 570 eV (510 in HSE06). Structures were searched with the learned potential PET-MAD, and relaxed on the forces of r²SCAN+rVV10. Vacancies and guest anions are on the lowest sites that a search of the stress-free phase found. The cell's a and c are relaxed, and it keeps its hexagonal shape. Values in r²SCAN, PBEsol, LDA and HSE06 are each relaxed again in that functional, on its own lattice. Gaps are between the last filled and the first empty level on four k-points that include Γ, after a search for lower electronic states. Optical permittivities and Born charges are by perturbation theory, on k-points that our DFT code refines. The ions' harmonic response, the stiffness and the Berry phases are by finite differences on the k-point (¼, ¼, ¼), and in HSE06 on those four points.", "definitions": "Permittivities are relative and at fixed strain, stiffnesses are at fixed field, and piezoelectric constants are the proper ones. All are those of one domain, with no part from moving walls, hopping defects or a change of phase. Axis 3 is c, from a cation to the anion that it bonds along c, and the tensors are averaged about it. d33f = e33/C33 and e31f = e31 − e33·C13/C33 are a clamped film's, kt² = e33²/(e33² + ε₀·ε33·C33), and the sound speed is the longitudinal one at open circuit. The effective polar frequency is that at which one vibration with all the Born charges' strength would give the ions' part of the permittivity. The shifts are means along axis 3, for a field or a strain along it, and linearity is tested only there. Coordinations are Hoppe's effective ones.", "known_errors": ["Mean errors of r²SCAN+rVV10 against measurements at room temperature, with marks that were set beforehand: undoped wurtzites' stiffness, 5% on 15 values (mark 10%); undoped wurtzites' piezoelectric constants, 17% on 6 values (mark 20%); undoped wurtzites' static permittivity, 8% on 5 values (mark 15%); AlScN's stiffness, 5% on 14 values (mark 10%) and 8% on 6 changes with doping (mark 50%); AlScN's piezoelectric constants e, 10% on 11 values (mark 20%) and 22% on 2 changes with doping (mark 50%); AlScN's piezoelectric constants d, 13% on 7 values (mark 30%); d33 in wurtzite alloys other than AlScN, 57% on 4 values (mark 30%), which misses; their gain in d33, 37% on 6 changes with doping (mark 50%); AlN alloys' coupling, 36% on 7 values (mark 30%) and 65% on 2 changes with doping (mark 50%), which misses; AlN alloys' sound speed, 6% on 5 values (mark 7%) and 20% on 3 changes with doping (mark 50%); AlN alloys' static permittivity, 19% on 8 values (mark 20%); wurtzites' optical permittivity, 12% on 11 values (mark 10%) and 37% on 5 changes with doping (mark 50%), which misses.", "For AlN and its alloys alone, the sizes were off by these amounts: static permittivity −35 to +15% (9 values); constants e −13 to +24% (14 values); constants d −22 to +28% (9 values); coupling −4 to +94% (7 values); stiffness −16 to +14% (19 values); optical permittivity −6 to −3% (3 values).", "Most alloys' measured values are films' or resonators', and laboratories differ by up to about half, so that error may not all be the method's. Strained films, GaN's piezoelectric constants and hosts other than AlN, GaN and ZnO weren't checked against measurements.", "Against denser k-meshes, in three alloys, the semilocal permittivities, stiffnesses and e33 moved by 0.2% at most, and the shears' e by under 2%.", "In 8 polar cells VASP, along our DFT code's patterns of shifts, differed on average by 12.6% in the ions' part of ε33, 1.2% in e33 and 0.3% in C33.", "In 12 nitride alloys, the standard deviation between two or three quasi-random arrangements was 0 to 8% in e33, 1 to 12% in d33f and 0 to 5% in ε33."], "phases": {"wurtzite": {"static_permittivity_33": {"r²SCAN+rVV10": 9.93, "r²SCAN": 9.95, "PBEsol": 10.71, "LDA": 10.43, "HSE06": 9.92}, "static_permittivity_11": {"r²SCAN+rVV10": 8.19, "r²SCAN": 8.21, "PBEsol": 8.78, "LDA": 8.57, "HSE06": 8.17}, "optical_permittivity_33": {"r²SCAN+rVV10": 4.7, "r²SCAN": 4.69, "PBEsol": 5.16, "LDA": 5.05, "HSE06": 4.62}, "optical_permittivity_11": {"r²SCAN+rVV10": 4.43, "r²SCAN": 4.42, "PBEsol": 4.84, "LDA": 4.74, "HSE06": 4.37}, "e33_C_per_m2": {"r²SCAN+rVV10": 1.42, "r²SCAN": 1.38, "PBEsol": 1.49, "LDA": 1.55, "HSE06": 1.44}, "e31_C_per_m2": {"r²SCAN+rVV10": -0.51, "r²SCAN": -0.49, "PBEsol": -0.54, "LDA": -0.57, "HSE06": -0.51}, "e15_C_per_m2": {"r²SCAN+rVV10": -0.29, "r²SCAN": -0.28, "PBEsol": -0.32, "LDA": -0.34, "HSE06": -0.3}, "d33_pm_per_V": {"r²SCAN+rVV10": 4.8, "r²SCAN": 4.6, "PBEsol": 5.5, "LDA": 5.5, "HSE06": 4.9}, "d31_pm_per_V": {"r²SCAN+rVV10": -1.9, "r²SCAN": -1.8, "PBEsol": -2.2, "LDA": -2.2, "HSE06": -2.0}, "d15_pm_per_V": {"r²SCAN+rVV10": -2.6, "r²SCAN": -2.4, "PBEsol": -3.1, "LDA": -3.2, "HSE06": -2.6}, "d33f_pm_per_V": {"r²SCAN+rVV10": 3.78, "r²SCAN": 3.68, "PBEsol": 4.27, "LDA": 4.25, "HSE06": 3.85}, "e31f_C_per_m2": {"r²SCAN+rVV10": -0.89, "r²SCAN": -0.85, "PBEsol": -0.97, "LDA": -1.01, "HSE06": -0.9}, "thickness_coupling_kt2_percent": {"r²SCAN+rVV10": 5.8, "r²SCAN": 5.5, "PBEsol": 6.3, "LDA": 6.7, "HSE06": 5.9}, "C33_GPa": {"r²SCAN+rVV10": 376, "r²SCAN": 375, "PBEsol": 348, "LDA": 364, "HSE06": 374}, "C11_GPa": {"r²SCAN+rVV10": 383, "r²SCAN": 382, "PBEsol": 354, "LDA": 371, "HSE06": 381}, "C12_GPa": {"r²SCAN+rVV10": 136, "r²SCAN": 134, "PBEsol": 132, "LDA": 140, "HSE06": 137}, "C13_GPa": {"r²SCAN+rVV10": 99, "r²SCAN": 97, "PBEsol": 99, "LDA": 104, "HSE06": 101}, "C44_GPa": {"r²SCAN+rVV10": 114, "r²SCAN": 115, "PBEsol": 103, "LDA": 107, "HSE06": 114}, "sound_speed_along_c_km_per_s": {"r²SCAN+rVV10": 10.89, "r²SCAN": 10.88, "PBEsol": 10.54, "LDA": 10.68, "HSE06": 10.86}, "gap_eV": {"r²SCAN+rVV10": 3.79, "r²SCAN": 3.8, "PBEsol": 3.06, "LDA": 3.3, "HSE06": 4.37}, "lattice_constants_A": {"r²SCAN+rVV10": [3.14, 5.027], "r²SCAN": [3.144, 5.033], "PBEsol": [3.149, 5.038], "LDA": [3.124, 4.998], "HSE06": [3.141, 5.024]}, "what_explains_them_in_r²SCAN+rVV10": {"c_over_a": 1.601, "mean_u": 0.3822, "least_and_most_buckling_of_a_column_A": [0.14, 0.66], "volume_per_cation_site_A3": 21.47, "density_g_per_cm3": 3.367, "by_element": {"Al": {"coordination": 3.9, "bond_A": 1.901, "bader_charge_e": 2.49, "born_charge_11_33_e": [2.55, 2.72], "shift_against_N_pm_per_MV_per_cm": 0.22, "shift_against_N_pm_per_percent_of_strain": 0.9}, "N": {"coordination": 4.0, "bond_A": 1.898, "bader_charge_e": -2.5, "born_charge_11_33_e": [-2.59, -2.74]}, "As": {"coordination": 4.5, "bond_A": 2.312, "bader_charge_e": -2.32, "born_charge_11_33_e": [-1.45, -2.28], "shift_against_N_pm_per_MV_per_cm": 0.11, "shift_against_N_pm_per_percent_of_strain": -0.06}}, "vacancies'_and_guest_anions'_sites": [{"what": "As", "bonded_sites": ["Al", "Al", "Al", "Al"]}, {"what": "As", "bonded_sites": ["Al", "Al", "Al", "Al"]}], "effective_polar_frequency_11_33_per_cm": [656, 592], "ions'_part_of_the_permittivity_33": {"linear": 5.22, "between fields of ±1 MV/cm": 5.22}, "with_the_ions_clamped": {"e33_C_per_m2": -0.44, "C33_GPa": 457}, "ions'_part_of_e33_C_per_m2": {"linear": 1.87, "between strains of ±0.5%": 1.86}}}}, "changes": {"from": "AlN, stress-free", "the wurtzite phase's static permittivity along c": {"r²SCAN+rVV10": 0.78, "r²SCAN": 0.78, "PBEsol": 0.92, "LDA": 0.9, "HSE06": 0.77, "methods_agree_on_the_sign": "yes"}, "the wurtzite phase's e33, in C/m²": {"r²SCAN+rVV10": -0.09, "r²SCAN": -0.08, "PBEsol": -0.1, "LDA": -0.09, "HSE06": -0.09, "methods_agree_on_the_sign": "yes"}, "the wurtzite phase's d33 with its plane clamped, in pm/V": {"r²SCAN+rVV10": -0.14, "r²SCAN": -0.13, "PBEsol": -0.21, "LDA": -0.18, "HSE06": -0.17, "methods_agree_on_the_sign": "yes"}, "the wurtzite phase's thickness coupling kt², in %": {"r²SCAN+rVV10": -1.0, "r²SCAN": -0.9, "PBEsol": -1.3, "LDA": -1.2, "HSE06": -1.2, "methods_agree_on_the_sign": "yes"}, "the wurtzite phase's C33, in GPa": {"r²SCAN+rVV10": -8, "r²SCAN": -9, "PBEsol": -6, "LDA": -7, "HSE06": -7, "methods_agree_on_the_sign": "yes"}}, "r²SCAN+rVV10_structure_of_the_wurtzite_phase": {"cell_A": [[9.421, 0.0, 0.0], [0.0, 10.879, 0.0], [0.0, 0.0, 10.053]], "fractional_positions": {"Al": "0.0016 0.9998 0.0022; 0.1667 0.2484 0.0021; 0.9993 0.1667 0.2516; 0.1667 0.4130 0.2519; 0.0016 0.9998 0.5022; 0.1667 0.2484 0.5021; 0.9993 0.1667 0.7516; 0.1667 0.4130 0.7519; 0.0022 0.4994 0.0020; 0.1667 0.7499 0.0016; 0.0050 0.6617 0.2523; 0.1666 0.9166 0.2525; 0.0022 0.4994 0.5020; 0.1667 0.7499 0.5016; 0.0050 0.6617 0.7523; 0.1666 0.9166 0.7525; 0.3317 0.9997 0.0022; 0.4983 0.2538 0.0021; 0.3339 0.1667 0.2517; 0.4963 0.4234 0.2520; 0.3317 0.9997 0.5022; 0.4983 0.2538 0.5021; 0.3339 0.1667 0.7517; 0.4963 0.4234 0.7520; 0.3311 0.4994 0.0020; 0.4978 0.7468 0.0020; 0.3283 0.6617 0.2523; 0.4711 0.9004 0.2544; 0.3311 0.4994 0.5020; 0.4978 0.7468 0.5020; 0.3283 0.6617 0.7523; 0.4711 0.9004 0.7544; 0.6667 0.0005 0.9462; 0.8351 0.2538 0.0021; 0.6667 0.1996 0.2545; 0.8370 0.4234 0.2520; 0.6667 0.0005 0.4462; 0.8351 0.2538 0.5021; 0.6667 0.1996 0.7545; 0.8370 0.4234 0.7520; 0.6667 0.5012 0.0017; 0.8356 0.7468 0.0020; 0.6667 0.6669 0.2519; 0.8622 0.9004 0.2544; 0.6667 0.5012 0.5017; 0.8356 0.7468 0.5020; 0.6667 0.6669 0.7519; 0.8622 0.9004 0.7544", "N": "0.0078 0.0004 0.1910; 0.1667 0.2481 0.1924; 0.9989 0.1663 0.4425; 0.1667 0.4143 0.4422; 0.0078 0.0004 0.6910; 0.1667 0.2481 0.6924; 0.9989 0.1663 0.9425; 0.1667 0.4143 0.9422; 0.0046 0.4991 0.1917; 0.1666 0.7502 0.1926; 0.0026 0.6646 0.4420; 0.1667 0.9159 0.4418; 0.0046 0.4991 0.6917; 0.1666 0.7502 0.6926; 0.0026 0.6646 0.9420; 0.1667 0.9159 0.9418; 0.3255 0.0004 0.1910; 0.4935 0.2603 0.1914; 0.3344 0.1663 0.4426; 0.4988 0.4203 0.4420; 0.3255 0.0004 0.6910; 0.4935 0.2603 0.6914; 0.3344 0.1663 0.9426; 0.4988 0.4203 0.9420; 0.3288 0.4991 0.1917; 0.4938 0.7399 0.1914; 0.3308 0.6646 0.4420; 0.4893 0.9101 0.4387; 0.3288 0.4991 0.6917; 0.4938 0.7399 0.6914; 0.3308 0.6646 0.9420; 0.4893 0.9101 0.9387; 0.8398 0.2603 0.1913; 0.6667 0.1795 0.4388; 0.8345 0.4203 0.4420; 0.8398 0.2603 0.6913; 0.6667 0.1795 0.9388; 0.8345 0.4203 0.9420; 0.6667 0.5009 0.1926; 0.8395 0.7398 0.1913; 0.6667 0.6677 0.4424; 0.8440 0.9101 0.4386; 0.6667 0.5009 0.6926; 0.8395 0.7398 0.6913; 0.6667 0.6677 0.9424; 0.8440 0.9101 0.9386", "As": "0.6667 0.0015 0.1819; 0.6667 0.0015 0.6819"}}, "run_times": ["one phase's search with PET-MAD, and its r²SCAN+rVV10 relaxations in our DFT code, 2 runs (96 atoms): 678 to 1,179 s each on 8 vCPUs (Intel Xeon).", "r²SCAN+rVV10 relaxations and responses to fields and strains, for 1 phase, in our DFT code (96 atoms): 2,280 s on 16 vCPUs (Intel Xeon).", "the phases relaxed again in r²SCAN, in our DFT code, with steps from PET-MAD (96 atoms): 39 s on 8 vCPUs (AMD EPYC).", "r²SCAN relaxations and responses to fields and strains, for 1 phase, in our DFT code (96 atoms): 789 s on 16 vCPUs (Intel Xeon).", "the phases relaxed again in PBEsol, in our DFT code, with steps from PET-MAD (96 atoms): 78 s on 8 vCPUs (Intel Xeon).", "PBEsol relaxations and responses to fields and strains, for 1 phase, in our DFT code (96 atoms): 587 s on 16 vCPUs (AMD EPYC).", "the phases relaxed again in LDA, in our DFT code, with steps from PET-MAD (96 atoms): 62 s on 8 vCPUs (Intel Xeon).", "LDA relaxations and responses to fields and strains, for 1 phase, in our DFT code (96 atoms): 464 s on 16 vCPUs (AMD EPYC).", "HSE06 relaxations and responses to fields and strains, for 1 phase, in our DFT code (96 atoms): 5,304 s on 16 vCPUs (Intel Xeon)."]}